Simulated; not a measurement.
{"formula": "Co4Ga3Ge", "space_group": "R3", "property": "electric field gradients and quadrupole couplings", "method": {"name": "r²SCAN", "program": "dft", "known_error": "In our tests on 74 crystals, none a known magnet or with a U, 83 quadrupole couplings lay typically 10% from the measured ones, but small ones can be far off, and in four salts with nearly degenerate d orbitals Fe's Mössbauer splittings were mostly 1.6 to 3 times too large."}, "notes": ["The gradients are for atoms at rest. Vzz is the tensor's principal value of largest size. A coupling is the size of eQVzz/h, for the isotope's tabulated quadrupole moment Q (Stone, IAEA, INDC(NDS)-0833, 2021). A site's number counts its element's sites in the structure's order.", "The gradients are those of the magnetic state, whose order, uneven filling of the orbitals or slight distortion can give a site a gradient or an asymmetry that the structure's symmetry forbids. Where it makes a site's atoms differ, the largest is given. An NQR line leaves out the hyperfine field of that order, which would split it.", "The remaining notes are on the crystal's structure and ground state.", "r²SCAN puts the magnetic metals Cr, Fe and Co too low in energy beside many of their compounds, so one that has been made can seem unstable, most of all where that element is among its competing phases.", "r²SCAN can give a metal moments that are too large, or that the real one lacks, and can choose the wrong order."], "caution": "Some of these results are doubtful; see the notes after them.", "values": {"sites": {"Co1": {"Vzz_1e21_V_per_m2": 1.39, "asymmetry": 0.0, "isotope": "59Co", "quadrupole_coupling_size_MHz": 14.1, "highest_NQR_line_MHz": 3.02}, "Co2": {"Vzz_1e21_V_per_m2": -2.03, "asymmetry": 0.85, "isotope": "59Co", "quadrupole_coupling_size_MHz": 20.6, "highest_NQR_line_MHz": 4.08}, "Ga": {"Vzz_1e21_V_per_m2": -6.26, "asymmetry": 0.15, "Vzz_axis": "towards a neighbouring Co", "isotope": "69Ga", "quadrupole_coupling_size_MHz": 25.9, "highest_NQR_line_MHz": 13.0}, "Ge": {"Vzz_1e21_V_per_m2": -8.33, "asymmetry": 0.0, "isotope": "73Ge", "quadrupole_coupling_size_MHz": 39.5, "highest_NQR_line_MHz": 6.58}}}, "structure": {"cell": {"a": 6.539, "c": 7.891}, "sites": [["Co", "3a", 0, 0, 0], ["Co", "9b", 0.0229, 0.263, 0.4865], ["Ga", "9b", 0.1082, 0.7076, 0.917], ["Ge", "3a", 0, 0, 0.705]], "relaxed_in": "r²SCAN", "starting_structure": "a calculated one from the Materials Project"}, "ground_state": {"method": "r²SCAN", "program": "dft", "energy_above_hull_meV_per_atom": 50, "magnetic_order": "ferromagnetic"}, "notes_on_the_results": {"notes": ["By Löwdin's projections, Ga's p orbital along the axis of Vzz holds 0.89 electrons, and the two across it 0.76 each on average. These counts move charge from anions to cations, so they compare only between sites with like neighbours, and to about 0.03 electron. In our tests an imbalance of under 0.2 electron followed the gradient poorly.", "At Co1, Co2 and Ge, a coarser mesh of k-points may change the gradient by up to a quarter, or by 0.04 × 10²¹ V/m² where it is small.", "Where the asymmetry is near 1, Vzz's sign and axis say little."]}, "run_times": {"this_property": ["r²SCAN single point with electric field gradients, 2 runs (8 atoms, spin-polarised): 97 s (2,000 k-points) and 3.2 min (4,394 k-points) on 16 vCPUs (AMD EPYC).", "r²SCAN single point (8 atoms, 1,024 k-points, spin-polarised): 70 s on 16 vCPUs (AMD EPYC).", "Together these used 96 vCPU-minutes."]}}